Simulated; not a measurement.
{"series": "Crystals of M(C5Me5)2(C5HMe4) (C5Me5 is Cc1c(C)c(C)[c-](C)c1C; C5HMe4 is Cc1c(C)c(C)[cH-]c1C)", "what_changes": "the metal M, or the crystal's form", "about": "These values are gathered from the members' own records, and the series may have further members that aren't given here. A pair of members is compared in the methods that have both. The methods disagree on it if two put it in opposite orders, each by more than any stated margin, and it's otherwise too close to tell if one is within that margin. Signs are counted likewise. A percentage is null where the mean size is within the margin. Agreement between methods doesn't show that they're right.", "quantities": [{"quantity": "the static energy of sublimation, in kJ/mol", "methods_and_checks": ["Plane-wave PAW DFT in VASP 6.6.1, at 520 eV, without spin–orbit coupling. rev-vdW-DF2 relaxed the crystal, with its cell and in its starting symmetry unless a mode at Γ proved clearly unstable, and the free molecule. r²SCAN-D4, r²SCAN+rVV10 and, in all but the dearest crystals, PBE0-D4 are single points on those structures. The compound is taken to stay this crystal and to evaporate whole: melting, other crystal forms, the loss of a ligand and decomposition weren't calculated, so a value doesn't show that it can be sublimed. In a check against measurements, rev-vdW-DF2 met our marks for enthalpies and temperatures, but missed our mark for changes between like compounds. They're mostly halides, carbonyls, cyclopentadienyls and β-diketonates, with no amide or alkoxide. Some vibrations, single points and gases' shapes were redone after its first scores. On 69 measured crystals the enthalpy's mean error was 13% in rev-vdW-DF2, 13% in r²SCAN-D4, 19% in r²SCAN+rVV10 and 11% in PBE0-D4, with biases of +8%, +3%, +17% and +3%. Part of that is the measurements', as two of one compound differ by 13% on average, in the 39 that have several. In rev-vdW-DF2 the change between 92 like pairs was off by 14 kJ/mol (81% of its mean size), with the right sign in 40 of the 53 changes of 10 kJ/mol or more. On 29, the kelvins at which a measured pressure is reached were off by 8%, 12%, 8% and 12%, in that order of methods, and the pressures by a mean 1.0, 1.6, 1.0 and 1.7 powers of ten. For the 16 metal-organics, hypothetical packings included, log10 of the calculated pressure over the measured one averaged +1.2, +1.9, +0.1 and +2.4, and 9 M(acac)3's entropies of sublimation were 12 to 20% too high, which r²SCAN+rVV10's high enthalpies offset. Hypothetical packings were off by 24% in 25 enthalpies and 15% in 6 temperatures, in rev-vdW-DF2. The worst temperature, ZrBr4's, was off by -44%."], "members": [{"member": "La(C5Me5)2(C5HMe4) in P-1, hypothetical, packed as its analogue in COD 4119473", "rev-vdW-DF2": 147.9, "r²SCAN-D4": 129.1, "r²SCAN+rVV10": 155.6, "PBE0-D4": 115.2}, {"member": "Dy(C5Me5)2(C5HMe4) in P-1, COD 4119473", "rev-vdW-DF2": 158.8, "r²SCAN-D4": 139.5, "r²SCAN+rVV10": 166.3, "PBE0-D4": 129.0}], "agreement": {"margin": 2.0, "all methods": {"on_each_member's_sign": {"agree": 2, "disagree": 0}, "on_each_pair's_order": {"agree": 1, "disagree": 0}}, "r²SCAN-D4 against rev-vdW-DF2": {"on_each_member's_sign": {"agree": 2, "disagree": 0}, "on_each_pair's_order": {"agree": 1, "disagree": 0}, "mean_difference": -19.1, "mean_absolute_difference_as_percent_of_the_mean_size": 12.4, "mean_absolute_difference_in_changes_between_members_as_percent_of_their_mean_size": 4.6}, "r²SCAN+rVV10 against rev-vdW-DF2": {"on_each_member's_sign": {"agree": 2, "disagree": 0}, "on_each_pair's_order": {"agree": 1, "disagree": 0}, "mean_difference": 7.6, "mean_absolute_difference_as_percent_of_the_mean_size": 5.0, "mean_absolute_difference_in_changes_between_members_as_percent_of_their_mean_size": 1.8}, "PBE0-D4 against rev-vdW-DF2": {"on_each_member's_sign": {"agree": 2, "disagree": 0}, "on_each_pair's_order": {"agree": 1, "disagree": 0}, "mean_difference": -31.3, "mean_absolute_difference_as_percent_of_the_mean_size": 20.4, "mean_absolute_difference_in_changes_between_members_as_percent_of_their_mean_size": 26.6}}}]}